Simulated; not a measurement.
{"material": "amorphous Y₀.₆Ga₀.₄O₁.₅ on Si", "family": "amorphous insulators on silicon, germanium and other cubic channels", "design": {"channel": "Si", "host": "Y", "guest": "Ga", "share": 0.4, "nitrogen": 0}, "what": "one cell of amorphous Y₀.₆Ga₀.₄O₁.₅", "formula": "Ga17Y25O63", "method": "Quenched from the melt with the learned potential PET-MAD, which also gave the vibrations, and relaxed with its cell in r²SCAN (our DFT code). The gap with vibrations is from one snapshot, so its difference from the gap at rest is noisy. A gap is at Γ. It passes over one filled level for every 20 anions, and up to as many empty ones that are spread over fewer than ten atoms. The optical permittivity is from r²SCAN in VASP.", "check_against_measurements": {"summary": "This method failed its check, against internal photoemission from one group on 12 channels and photoemission from seven groups on silicon. Between channels, a change in the insulator's conduction edge over the channel's valence edge was 0.68 eV off (root mean square), where 0.5 was allowed and predicting no change gives 0.70. A change of insulator was 0.69 eV off for electrons, against 0.64, and 0.87 for holes, against 0.92. Without silica, both were about twice as far off as predicting no change. Against internal photoemission, the conduction edges of insulators other than silica lay 0.5 eV too low on silicon, on average, and 0.5 eV too high on germanium. Barriers for holes were 0.7 eV too high on average, and Al₂O₃'s and HfO₂'s on silicon 0.9 to 2.3 eV too high. Nine of the alloy channels weren't compared, SiGe among them. The channel's gap, which the barrier for electrons subtracts, is unchecked, as are the density, the permittivity and the bonds.", "properties": {}}, "caveats": ["By our own rule, a cell is partly crystallised if its cations' strongest Bragg peak is over half a perfect crystal's. Glassy ones have 0.15 to 0.4 of it, and some lie between.", "The hybrid's gaps of these glasses can miss those of real films by about 2 eV either way. Silica's is 9.9 eV against a measured 8.9 (Afanas'ev and Stesmans, 2000)."], "quench_ps": 13.8, "partly_crystallised": false, "density_g_cm3": 5.132, "optical_permittivity_zz": 3.723, "gap_ev": {"r2scan": 3.63, "hse06": 4.672, "dielectric_dependent_pbe0": 5.583, "dielectric_dependent_pbe0_with_vibrations": 5.316}, "cations": {"Ga": {"anions_around": 4.118, "median_bond_angstrom": 1.856}, "Y": {"anions_around": 6.76, "median_bond_angstrom": 2.311}}, "largest_force_left_ev_angstrom": 0.052, "structure_from_learned_potential": {"lattice_angstrom": [[11.271, 0.0, 0.0], [0.0, 11.271, 0.0], [0.0, 0.0, 11.271]], "sites_fractional": [["O", 0.909, 0.5209, 0.5697], ["O", 0.7553, 0.8937, 0.0225], ["O", 0.8705, 0.1688, 0.5898], ["O", 0.8831, 0.4387, 0.8234], ["O", 0.7539, 0.4849, 0.2837], ["O", 0.1168, 0.4221, 0.7856], ["Y", 0.7049, 0.8314, 0.8486], ["Y", 0.3626, 0.9397, 0.3552], ["Y", 0.1276, 0.0547, 0.8426], ["O", 0.8419, 0.752, 0.7395], ["Y", 0.587, 0.8971, 0.1291], ["O", 0.7621, 0.9552, 0.5505], ["O", 0.2687, 0.5747, 0.2509], ["Y", 0.2764, 0.31, 0.8645], ["Y", 0.4003, 0.8868, 0.8344], ["O", 0.435, 0.2476, 0.9911], ["Ga", 0.4989, 0.577, 0.8458], ["Y", 0.7611, 0.5842, 0.6596], ["O", 0.917, 0.6385, 0.115], ["O", 0.5642, 0.1147, 0.66], ["Ga", 0.7356, 0.4284, 0.8882], ["Ga", 0.7649, 0.5858, 0.1504], ["Y", 0.6948, 0.2549, 0.6125], ["O", 0.6942, 0.1565, 0.032], ["O", 0.1901, 0.667, 0.015], ["O", 0.403, 0.3203, 0.7047], ["Ga", 0.9886, 0.8026, 0.6979], ["O", 0.9139, 0.2699, 0.0464], ["O", 0.3631, 0.5038, 0.9061], ["O", 0.2217, 0.0621, 0.2476], ["Ga", 0.1227, 0.8022, 0.9549], ["O", 0.6641, 0.3068, 0.8067], ["O", 0.5117, 0.9733, 0.9697], ["O", 0.3062, 0.2768, 0.1976], ["Y", 0.2306, 0.5989, 0.7676], ["O", 0.5197, 0.6493, 0.3836], ["Ga", 0.0423, 0.4578, 0.6416], ["O", 0.0973, 0.7398, 0.8011], ["O", 0.4129, 0.7897, 0.2034], ["Ga", 0.4628, 0.4323, 0.6072], ["O", 0.0636, 0.7822, 0.548], ["O", 0.9783, 0.1772, 0.8508], ["O", 0.5249, 0.899, 0.4702], ["Y", 0.8331, 0.0801, 0.3816], ["Y", 0.3615, 0.1467, 0.6186], ["Ga", 0.6059, 0.9706, 0.596], ["Ga", 0.2177, 0.835, 0.5652], ["O", 0.3124, 0.763, 0.4457], ["O", 0.6678, 0.18, 0.4361], ["O", 0.4278, 0.1229, 0.4143], ["Y", 0.3421, 0.0717, 0.0563], ["O", 0.8708, 0.2556, 0.3026], ["Ga", 0.3019, 0.1913, 0.333], ["Y", 0.9215, 0.4285, 0.3843], ["O", 0.6813, 0.9845, 0.2848], ["O", 0.95, 0.0367, 0.1795], ["O", 0.19, 0.184, 0.7142], ["O", 0.1088, 0.3981, 0.0174], ["O", 0.0828, 0.3895, 0.2692], ["O", 0.1904, 0.1692, 0.9876], ["O", 0.7576, 0.0184, 0.8078], ["O", 0.4856, 0.7208, 0.929], ["Y", 0.0809, 0.2466, 0.1435], ["Ga", 0.5683, 0.1223, 0.3175], ["O", 0.6587, 0.5689, 0.8304], ["O", 0.3093, 0.7792, 0.69], ["O", 0.559, 0.8607, 0.7139], ["O", 0.481, 0.4873, 0.1615], ["Y", 0.7536, 0.2976, 0.1535], ["O", 0.0024, 0.9689, 0.6993], ["Ga", 0.0179, 0.7464, 0.3897], ["Y", 0.894, 0.832, 0.1459], ["O", 0.035, 0.591, 0.3526], ["Y", 0.0748, 0.165, 0.5591], ["O", 0.8763, 0.8181, 0.3498], ["O", 0.2452, 0.9159, 0.953], ["O", 0.4397, 0.5748, 0.6904], ["Y", 0.5719, 0.1478, 0.8769], ["Y", 0.5666, 0.4612, 0.351], ["O", 0.4005, 0.4416, 0.4573], ["O", 0.669, 0.7, 0.5509], ["Ga", 0.0748, 0.9887, 0.2788], ["O", 0.0444, 0.3499, 0.5185], ["Y", 0.3743, 0.6289, 0.073], ["O", 0.2576, 0.9883, 0.5332], ["O", 0.6959, 0.7299, 0.192], ["O", 0.6257, 0.4322, 0.5609], ["O", 0.5663, 0.2766, 0.2401], ["O", 0.3708, 0.0779, 0.8119], ["Y", 0.8615, 0.0775, 0.9822], ["Ga", 0.8514, 0.0287, 0.6734], ["Y", 0.4774, 0.7282, 0.5705], ["Ga", 0.4486, 0.3306, 0.1328], ["O", 0.1793, 0.5439, 0.5929], ["Ga", 0.3727, 0.6763, 0.3195], ["Y", 0.6904, 0.796, 0.3875], ["O", 0.7226, 0.4624, 0.0469], ["O", 0.2358, 0.2466, 0.4664], ["O", 0.0226, 0.0473, 0.4188], ["Y", 0.0906, 0.5523, 0.1515], ["Ga", 0.9927, 0.3416, 0.9016], ["O", 0.0997, 0.8285, 0.2677], ["Y", 0.2066, 0.4486, 0.4204], ["O", 0.999, 0.9034, 0.9777], ["O", 0.4648, 0.0362, 0.2077]]}, "structure_after_r2scan": {"lattice_angstrom": [[11.484, -0.236, -0.137], [-0.236, 11.153, -0.125], [-0.137, -0.125, 11.162]], "sites_fractional": [["O", 0.903, 0.5072, 0.5709], ["O", 0.7531, 0.895, 0.0176], ["O", 0.8754, 0.1708, 0.5904], ["O", 0.878, 0.4443, 0.827], ["O", 0.7532, 0.4884, 0.29], ["O", 0.1102, 0.4206, 0.7808], ["Y", 0.7124, 0.8238, 0.84], ["Y", 0.3672, 0.9336, 0.3568], ["Y", 0.1213, 0.0492, 0.8477], ["O", 0.8496, 0.7495, 0.734], ["Y", 0.5864, 0.8969, 0.126], ["O", 0.7578, 0.9554, 0.5482], ["O", 0.2651, 0.571, 0.2477], ["Y", 0.2725, 0.3091, 0.8651], ["Y", 0.4017, 0.8865, 0.8375], ["O", 0.4313, 0.2514, 0.9945], ["Ga", 0.5022, 0.5806, 0.85], ["Y", 0.7613, 0.5794, 0.6584], ["O", 0.9124, 0.6379, 0.1157], ["O", 0.5671, 0.1184, 0.6633], ["Ga", 0.7345, 0.4392, 0.8923], ["Ga", 0.7617, 0.5889, 0.1568], ["Y", 0.7025, 0.2567, 0.6191], ["O", 0.6907, 0.1547, 0.0286], ["O", 0.1889, 0.6641, 0.0103], ["O", 0.401, 0.3183, 0.7094], ["Ga", 0.9933, 0.8017, 0.6915], ["O", 0.9061, 0.2812, 0.0444], ["O", 0.3637, 0.5044, 0.905], ["O", 0.23, 0.0515, 0.252], ["Ga", 0.1227, 0.7988, 0.9536], ["O", 0.6593, 0.3144, 0.8098], ["O", 0.5019, 0.9834, 0.9784], ["O", 0.3071, 0.2752, 0.2051], ["Y", 0.233, 0.5993, 0.769], ["O", 0.5248, 0.6504, 0.3834], ["Ga", 0.0426, 0.4594, 0.6348], ["O", 0.1028, 0.7407, 0.7928], ["O", 0.4155, 0.7854, 0.2047], ["Ga", 0.4635, 0.4278, 0.6107], ["O", 0.0661, 0.7804, 0.5423], ["O", 0.9803, 0.1773, 0.8546], ["O", 0.5269, 0.8981, 0.4719], ["Y", 0.8323, 0.0831, 0.3843], ["Y", 0.3611, 0.1401, 0.6206], ["Ga", 0.6073, 0.9733, 0.6011], ["Ga", 0.2233, 0.8206, 0.5621], ["O", 0.3169, 0.7525, 0.4435], ["O", 0.6721, 0.1828, 0.4408], ["O", 0.4308, 0.1261, 0.4207], ["Y", 0.3414, 0.072, 0.0633], ["O", 0.8624, 0.254, 0.2987], ["Ga", 0.3048, 0.1871, 0.3391], ["Y", 0.9222, 0.4274, 0.3808], ["O", 0.6822, 0.9869, 0.2845], ["O", 0.9633, 0.046, 0.1649], ["O", 0.1926, 0.1764, 0.7197], ["O", 0.1086, 0.399, 0.0142], ["O", 0.0799, 0.3895, 0.2656], ["O", 0.1938, 0.1685, 0.9896], ["O", 0.7653, 0.0143, 0.8024], ["O", 0.4852, 0.7243, 0.9359], ["Y", 0.0757, 0.2463, 0.1351], ["Ga", 0.568, 0.1252, 0.323], ["O", 0.6618, 0.583, 0.834], ["O", 0.3147, 0.7717, 0.6889], ["O", 0.5601, 0.8618, 0.7186], ["O", 0.4768, 0.4931, 0.1699], ["Y", 0.7475, 0.2991, 0.1519], ["O", 0.0028, 0.9701, 0.6917], ["Ga", 0.0113, 0.7505, 0.3829], ["Y", 0.8922, 0.8334, 0.1403], ["O", 0.0299, 0.5935, 0.3485], ["Y", 0.0764, 0.1667, 0.5617], ["O", 0.8746, 0.8248, 0.3499], ["O", 0.2447, 0.9166, 0.9513], ["O", 0.4447, 0.5735, 0.6933], ["Y", 0.56, 0.1551, 0.8776], ["Y", 0.5705, 0.4618, 0.3586], ["O", 0.4015, 0.4451, 0.4586], ["O", 0.6704, 0.6984, 0.555], ["Ga", 0.0772, 0.9925, 0.2738], ["O", 0.0483, 0.3493, 0.5101], ["Y", 0.3695, 0.6262, 0.0725], ["O", 0.2639, 0.9765, 0.5301], ["O", 0.6969, 0.7337, 0.1915], ["O", 0.6233, 0.4285, 0.5656], ["O", 0.5652, 0.2801, 0.2432], ["O", 0.3767, 0.0743, 0.8073], ["Y", 0.8537, 0.0822, 0.9799], ["Ga", 0.8559, 0.0281, 0.6707], ["Y", 0.4811, 0.7248, 0.5712], ["Ga", 0.4453, 0.3338, 0.1398], ["O", 0.1792, 0.5468, 0.5902], ["Ga", 0.3797, 0.6668, 0.3183], ["Y", 0.6911, 0.8, 0.3908], ["O", 0.7108, 0.465, 0.0507], ["O", 0.2371, 0.2431, 0.471], ["O", 0.0226, 0.054, 0.4115], ["Y", 0.0863, 0.556, 0.1515], ["Ga", 0.9884, 0.3471, 0.8981], ["O", 0.086, 0.8289, 0.2553], ["Y", 0.2089, 0.4436, 0.4172], ["O", 0.9987, 0.8929, 0.9715], ["O", 0.4674, 0.0336, 0.2136]]}, "run_times": ["r²SCAN and HSE06 on the channel's crystal in our DFT code (8 atoms): 26 s on 16 vCPUs (Intel Xeon).", "melt, quench and vibrations of the glass with PET-MAD, 6 runs (105 atoms): 2,072 to 2,583 s each on 4 vCPUs (AMD EPYC).", "r²SCAN relaxation of the glass in our DFT code, 6 runs (105 atoms): 153 to 570 s each on 16 vCPUs (AMD EPYC, Intel Xeon).", "levels of the glass in our DFT code, once with HSE06 and twice with dielectric-dependent PBE0, 6 runs (105 atoms): 259 to 563 s each on 16 vCPUs (AMD EPYC, Intel Xeon).", "melt and quench of the insulator on the channel with PET-MAD, 10 runs (224 atoms): 663 to 2,727 s each on 16 vCPUs (AMD EPYC, Intel Xeon).", "r²SCAN relaxation of the stack in our DFT code, 10 runs (224 atoms): 128 to 267 s each on 16 vCPUs (AMD EPYC, Intel Xeon)."]}